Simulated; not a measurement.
{"capacitor": "A film of polar (Pca2₁) ZrO₂ (111), 6 cation planes thick, at the polar bulk's lattice, between Pd(111) electrodes", "model": "It's a periodic stack at 0 K, which starts as one domain with abrupt, coherent interfaces, though the search may move their outermost anions. One slab of the electrode joins the film's top to the next image's bottom, which shorts the capacitor. The cell's area is 45.7 Å², each plane has 4 of the film's cations, and the electrodes are strained onto it. Unless a change is named, the film starts stoichiometric, with each face ending in a whole plane of O, one for each outermost cation. Its polar axis is at about 55° to its normal. Polarisation is counted from the cubic fluorite's, with every O kept between its two planes of cations.", "method": "Plane-wave PAW DFT in VASP 6.6.1 at 520 eV, with 4 irreducible k-points, Gaussian smearing of 0.15 eV and no spin. For each face the learned potential PET-MAD proposed structures, from a basin-hopping search of the registry and the outermost atoms' places, at one orientation of the electrode. Where it found several low ones, they were ranked by three DFT steps each, in a film of 4 cation planes whose middle was held as in the bulk. The whole stack's atoms and its third cell vector were then relaxed in r²SCAN+rVV10, with PET-MAD proposing the steps. Every other method is a single point on that structure. A barrier is the distance from the Fermi level to the film's band edge, extrapolated to its outermost cations along the straight line of the electrostatic potential at its middle's atoms, whose slope is the field. In a polar (001) fluorite that line is fitted with a tail from each face, which falls to 31% a plane, so its field is the one that the middle would have without the faces' distortions. r²SCAN+rVV10's edges are those of a crystal that repeats the film's middle, on a Γ-centred mesh and without spin–orbit coupling. Each other method's edges are those, moved by its difference from r²SCAN+rVV10 in the bulk. r²SCAN+rVV10, PBEsol, LDA and RPBE, whose gaps are too small, are each self-consistent in the whole stack, as is TASK, whose gap is wider. The values with HSE06's edges keep r²SCAN+rVV10's potential and Fermi level in the stack. The polarisation is the Berry phase of the crystal that repeats the middle, and the displacement field adds the electrons' response to the film's field, by PBEsol's optical permittivity. A layer's offset is null where it lacks a fifth or more of the bulk's anions. A contact is a pair within 1.2 times the sum of its covalent radii, and isn't a bond where anions lie between two metals.", "known_errors": "These ideal interfaces miss our marks against measured ones, which are rough, oxidised and full of defects. Our 52 barriers with HSE06's edges are a mean of 0.6 eV (28%) off, counting three that we couldn't calculate as wholly wrong, and their changes between electrodes 0.47 eV (94%), with 71% of signs right. In GaN the Fermi level always came out too near the valence band, by up to 1.2 eV. In our own tests, HSE06 in the whole stack differed from its edges alone by a mean of 0.15 eV, and by up to 0.7 (25%). An electrode twice as thick moved two stacks' barriers by up to 0.07 eV (3%), and Quantum ESPRESSO matched VASP's PBEsol barriers to a mean of 0.01 eV (under 1%). The barriers' changes on switching also miss our mark. Eight are a mean of 0.7 eV (130%) from measured ones, which is worse than guessing no change. SrRuO₃'s screening length on BaTiO₃ is 2.1 and 3.4 times two measured ones. An electrode twice as thick moved two stacks' changes by 0.05 eV (14 and 10%). Faces of nearly the same energy can have very different barriers, and the search can miss a lower one. Between HfO₂, Hf₀.₅Zr₀.₅O₂ and ZrO₂ on one electrode, beyond the usual shift between those films, 30% of the barriers differed by over 0.25 eV (14% of their mean), and the worst by 2.5 eV, which can reverse the change on switching. So such a difference may come from the face that was found, and not from the film or electrode.", "numerical_checks": "The relaxation took 3 DFT points, and left a largest force of 0.025 eV/Å. A single point with spin ended with moments of up to 0.44 µB, on Pd, and an energy 0.330 eV a cell lower. A finer k-mesh moves PBEsol's barriers by up to 0.011 eV (0.3% of its gap), and the voltage across the film from -0.150 to -0.142 V (by 5%). Spin moves r²SCAN+rVV10's barriers by up to 0.019 eV (0.4% of its gap), and the voltage across the film from -0.152 to -0.161 V (by 5%).", "the_film's_bulk": {"lattice": "stress-free", "atoms_in_its_cell": 12, "that_cell's_r²SCAN+rVV10_edges_A": [5.269, 5.059, 5.081], "angles_deg": [90.0, 90.0, 90.0], "gaps_eV": {"r²SCAN+rVV10": 4.39, "PBEsol": 3.83, "LDA": 3.79, "RPBE": 3.93, "TASK": 5.1, "HSE06": 5.53}, "the_polar_phase's_r²SCAN+rVV10_polarisation_across_the_film_uC_per_cm2": 31.7, "its_PBEsol_optical_permittivity": 5.53}, "the_electrodes": {"crystal": "fcc Pd", "face": "Pd(111)", "r²SCAN+rVV10_bulk_a_b_c_A": [3.899, 3.899, 3.899], "principal_strains_to_fit_the_film_percent": [0.9, -1.7], "atomic_planes": 5, "atoms_in_its_first_plane": {"Pd": 7}}, "on_switching": {"about": "The downward state is the upward one inverted. Each polarity has its own lowest interfaces, so these include any change in their bonding or registry, which a real electrode may not follow. The effective screening length is ε₀ times the barrier's change over the displacement field's, and is negative where that bonding outweighs the imperfect screening.", "either_electrode": {"electron_barrier_with_the_polarisation_pointing_away_less_towards_it_eV": {"r²SCAN+rVV10": 0.15, "PBEsol": 0.15, "LDA": 0.15, "RPBE": 0.15, "TASK": 0.16, "the_methods_agree_in_sign": "yes", "PBEsol_on_a_finer_k-mesh": 0.14, "r²SCAN+rVV10_with_spin": 0.16}, "r²SCAN+rVV10_effective_screening_length_A": 0.023}}, "polarised_upwards": {"outcome": "It stays polar, with 95% of the bulk's polarisation across its middle.", "between_the_outermost_cation_planes_A": 14.8, "barriers_at_the_bottom_and_top_eV": {"HSE06's edges on r²SCAN+rVV10's line-up": {"for_electrons": [2.56, 2.4], "for_holes": [2.97, 3.12]}, "r²SCAN+rVV10": {"for_electrons": [2.15, 2.0], "for_holes": [2.24, 2.39]}, "PBEsol": {"for_electrons": [1.89, 1.74], "for_holes": [1.93, 2.08]}, "LDA": {"for_electrons": [1.86, 1.71], "for_holes": [1.92, 2.08]}, "RPBE": {"for_electrons": [1.93, 1.78], "for_holes": [1.99, 2.14]}, "TASK": {"for_electrons": [2.54, 2.37], "for_holes": [2.56, 2.72]}, "PBEsol_on_a_finer_k-mesh": {"for_electrons": [1.89, 1.75], "for_holes": [1.93, 2.07]}, "r²SCAN+rVV10_with_spin": {"for_electrons": [2.14, 1.98], "for_holes": [2.25, 2.41]}}, "upward_field_in_the_film_MV_per_cm": {"r²SCAN+rVV10": -1.0, "PBEsol": -1.0, "LDA": -1.0, "RPBE": -1.0, "TASK": -1.1}, "r²SCAN+rVV10_in_the_middle": {"upward_polarisation_of_its_structure_at_no_field_uC_per_cm2": 30.1, "upward_displacement_field_uC_per_cm2": 29.6, "strain_across_the_film_percent": 0.0}, "r²SCAN+rVV10_cation_planes_from_the_bottom": {"height_A": [0.0, 2.96, 5.92, 8.89, 11.85, 14.8], "cations'_offset_above_their_layer's_anions_A": [0.14, 0.17, 0.16, 0.16, 0.16, 0.21], "that_offset_in_the_bulk_A": [0.17, 0.17, 0.17, 0.17, 0.17, 0.17], "states_at_the_Fermi_level_per_eV_and_cation": [0.032, 0.002, 0.00011, 0.00013, 0.0022, 0.034], "cations'_mean_Bader_charge_e": [2.62, 2.68, 2.68, 2.68, 2.68, 2.57]}, "r²SCAN+rVV10_interfaces": {"bottom": {"outermost_cations_to_the_electrode's_first_plane_A": 2.96, "that_plane's_buckling_A": 0.16, "outermost_non-metals'_heights_beyond_those_cations_A": {"O": [0.65, 0.75, 0.89, 1.07]}, "contacts_from_the_film_to_the_electrode": [{"pair": "O–Pd", "per_nm2": 6.6, "shortest_and_mean_A": [1.99, 2.09]}, {"pair": "Zr–Pd", "per_nm2": 28.4, "shortest_and_mean_A": [3.03, 3.45]}], "Bader_charge_of_the_electrode's_nearer_half_e_per_nm2": 0.66, "outermost_non-metals'_mean_Bader_charges_e": {"O": -1.23}, "search": "PET-MAD relaxed 192 structures, and DFT tried 3. In J/m² over the chosen one they had 0.00, 0.04, 0.05 in r²SCAN+rVV10, roughly, and 0.00, 0.09, 0.09 on PET-MAD."}, "top": {"outermost_cations_to_the_electrode's_first_plane_A": 2.73, "that_plane's_buckling_A": 0.25, "outermost_non-metals'_heights_beyond_those_cations_A": {"O": [-0.14, 0.6, 0.75, 0.81]}, "contacts_from_the_film_to_the_electrode": [{"pair": "O–Pd", "per_nm2": 6.6, "shortest_and_mean_A": [2.06, 2.11]}, {"pair": "Zr–Pd", "per_nm2": 30.6, "shortest_and_mean_A": [2.86, 3.32]}], "Bader_charge_of_the_electrode's_nearer_half_e_per_nm2": -1.16, "outermost_non-metals'_mean_Bader_charges_e": {"O": -1.25}, "search": "PET-MAD relaxed 192 structures, and DFT tried 3. In J/m² over the chosen one they had 0.00, 0.01, 0.06 in r²SCAN+rVV10, roughly, and 0.00, 0.02, 0.12 on PET-MAD."}}, "r²SCAN+rVV10_structure": {"formula": "O48Zr24Pd35", "cell_A": [[-3.504, 6.256, 0.0], [-7.305, 0.0, 0.0], [-2.495, 1.153, 29.617]], "only_these_atoms_are_printed": "those from 0.7 Å inside the outermost cations' planes to 3.7 Å outside", "atoms_x_y_z_A": "Pd -7.88 4.61 -3.06; Pd -6.40 0.18 -3.02; Pd -3.80 1.04 -2.95; Pd -5.81 2.84 -2.95; Pd -1.17 1.92 -2.94; Pd -5.26 5.53 -2.92; Pd -3.23 3.75 -2.90; O -7.92 4.58 -1.07; O -1.12 1.61 -0.89; O -3.36 4.24 -0.75; O -5.61 1.20 -0.65; O -5.54 5.34 -0.23; Zr -0.05 0.01 -0.15; Zr -5.19 3.22 0.01; Zr -3.88 0.01 0.01; Zr -8.98 3.28 0.14; O -3.47 2.04 0.54; O -5.04 5.55 14.20; Zr -6.74 4.31 14.66; O -8.66 3.56 14.66; Zr -3.25 4.35 14.81; Zr -1.06 1.31 14.85; Zr -4.89 1.40 14.88; O -6.59 0.14 15.40; O -2.95 1.62 15.55; O -5.03 3.45 15.61; Pd -7.33 4.96 17.39; Pd -5.90 0.45 17.48; Pd -7.91 2.29 17.50; Pd -4.72 5.87 17.56; Pd -3.24 1.37 17.58; Pd -2.66 4.07 17.59; Pd -5.31 3.19 17.64"}}, "run_times": ["r²SCAN+rVV10 relaxation of the film's bulk crystal in VASP (12 atoms): 715 s on 32 vCPUs (AMD EPYC).", "r²SCAN+rVV10, PBEsol, LDA, RPBE, TASK band edges of the film's bulk crystal in VASP (12 atoms): 106 s on 32 vCPUs (AMD EPYC).", "HSE06 band edges of the film's bulk crystal in VASP (12 atoms): 2,530 s on 32 vCPUs (AMD EPYC).", "r²SCAN+rVV10 Berry phases and PBEsol optical permittivity of the film's bulk crystal in VASP (12 atoms): 964 s on 32 vCPUs (AMD EPYC).", "r²SCAN+rVV10 relaxation of an electrode's bulk crystal in VASP (4 atoms): 240 s on 16 vCPUs (AMD EPYC).", "search for an interface's structure with the learned potential PET-MAD, 2 runs (71 atoms): 340 to 404 s each on 32 vCPUs (AMD EPYC).", "first relaxation of a capacitor with the learned potential PET-MAD, 6 runs (83 to 107 atoms): 13 to 17 s each on 8 vCPUs (AMD EPYC, Intel Xeon).", "r²SCAN+rVV10 relaxation of a capacitor in VASP, with steps from PET-MAD, 6 runs (83 to 107 atoms): 1,020 to 2,259 s each on 32 vCPUs (AMD EPYC, Intel Xeon).", "r²SCAN+rVV10 single point of a capacitor in VASP, with Bader charges by critic2 (107 atoms): 797 s on 32 vCPUs (AMD EPYC).", "PBEsol, LDA, RPBE single points of a capacitor in VASP (107 atoms): 791 s on 32 vCPUs (AMD EPYC).", "PBEsol single point of a capacitor in VASP (107 atoms): 769 s on 32 vCPUs (Intel Xeon).", "r²SCAN+rVV10 single point of a capacitor with spin in VASP (107 atoms): 2,205 s on 32 vCPUs (AMD EPYC).", "TASK single point of a capacitor in VASP (107 atoms): 948 s on 32 vCPUs (AMD EPYC).", "r²SCAN+rVV10 band edges and Berry phase of a crystal that repeats the film's middle in VASP (12 atoms): 93 s on 32 vCPUs (AMD EPYC)."]}